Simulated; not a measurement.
{"subject": "A step of wet etching: the Ge–H bond of GeH(GeH₃)F–H, attacked in water by HO₂⁻, as an oxidant, with 3 further water molecules", "context": "The cluster is a free molecule that stands for one site of germanium, with no lattice to hold it. The etchant is met in the SC-1 clean. Clusters and etchants are crossed systematically, so this needn't be a workable etch, and one step's rate isn't a film's etch rate.", "cluster_smiles": "[F][GeH:1]([GeH3])[H:2]", "etchant_smiles": "[O-:3][OH:4]", "numbered_atoms": "1 is the centre, 2 leaves it, and 3 or an atom like it attacks, and parts from 4. Protons on N, O, S and halogens are free to move, so the names are of the starting forms.", "total_charge": -1, "method": {"search": "A learned potential (OrbMol-v2), with a correction for the solvent that we fitted to DFT, searched at random for the complexes, intermediates and saddles, with protons passing directly or by way of the other molecules. It kept only paths on which the named etchant breaks the named bond, though a water may bind the centre too, and which leave the cluster's other bonds whole. So an attack by another of the molecules, on another bond or on a capping group may be faster. Most of that search ran on a quicker network that we taught to copy the potential, which then refined the lowest. All structures are closed shells, so no path by way of radicals, or of the solid's own electrons and holes, was searched.", "structures_and_vibrations": "B3LYP-D4 in PySCF, in a C-PCM continuum of water with SMD's radii (but at least 2 Å for metals), then converged the lowest candidates, followed each saddle downhill to both its ends by relaxations in short steps, and gave the vibrations, by differences of its forces. Its basis is def2-SVP on H to F, and def2-TZVP on heavier atoms without the main groups' f functions, with diffuse functions on N, chalcogens and halogens. Every structure, vibration and energy here is from DFT or beyond. ", "energies": "Final energies are single points by PySCF, in the def2-TZVPD basis with density fitting, in SMD's continuum of water at 25 °C, with SMD18's radii for Br and I and at least 2 Å for each metal. Elements past Kr have def2's scalar-relativistic core potentials, and there is no other relativity, no spin–orbit coupling and no counterpoise correction. The second continuum is C-PCM, with 1.2 times the van der Waals radii (1.32 Å for H, and at least 2.4 Å for metals) and no surface tensions. The values in a vacuum are on the same structures. There most ions with two or more negative charges don't bind their last electrons, which only the basis holds in. CCSD(T) is a composite estimate of its basis limit in a vacuum, with ωB97M-V's solvation energy added: Hartree–Fock in quadruple zeta, MP2's correlation extrapolated from triple and quadruple zeta (both by PySCF), and Psi4's DLPNO-CCSD(T) less its local MP2 in triple zeta, with its normal cut-offs, but for a tight one on pairs and looser ones on triples. The bases are jun-cc-pV(n+d)Z for H, B to F and Al to Cl, cc-pwCVnZ for the d block, and aug-cc-pwCVnZ less its highest diffuse shell for the heavier p block, with core potentials from Cu on. The d block's outer cores and the heavier p block's d shells are correlated, and other cores are frozen. On 14 small reactions of ours, the local approximation was 0.014 eV (0.6% of their mean size) from canonical CCSD(T) on average, and at most 0.04 eV (3%), and bound every complex a little too weakly.", "charges_and_bond_orders": "Charges, Wiberg's bond orders (both in intrinsic atomic orbitals) and frontier levels are ωB97M-V's in SMD. Atoms are numbered by their lines in that point's own structure, and angles are in degrees.", "free_energies": "A free energy adds to each method's energy the zero-point and thermal terms of a rigid rotor and harmonic oscillator, with Grimme's free-rotor entropy for soft modes, at 1 mol/L. Each state is the lowest arrangement that was found for it, with no symmetry number or entropy of conformers, so values are for one bond. Changes of conformer and of hydrogen bonds, the moves of protons away from an intermediate's centre or within the reactants' and products' complexes, and a metal's uptake of water are all taken to be fast.", "barriers_and_rates": "The barrier is the largest rise in free energy along the path, from the separate reactants, their complex, or any intermediate that is reached before that rise's top. B3LYP-D4, with estimated thermal terms, judges which minima off the path are so reached. But where such a minimum seemed deep enough to raise the barrier, and its way in lay within about 30 kJ/mol of that top, ωB97M-V at 25 °C settles it for all methods. Every method's barrier is along the path that is lowest by ωB97M-V, which needn't be its own lowest. Rates are Eyring's, with no tunnelling or recrossing. The continuum is that of pure water at 25 °C at every temperature, which is a rough stand-in for a hot or concentrated bath, and its own entropy is counted in the energy. Bringing molecules together costs a gas's entropy here, so a barrier from the separate reactants probably grows too fast with temperature, by roughly 15 kJ/mol in 100 K, and these rates give no reliable activation energy."}, "known_errors": "These calculations missed their check against measurements, in every method. On 31 measured rates of molecules in water, ωB97M-V's barriers are 13 kJ/mol (17%) off on average, which is over a hundredfold in rate. It orders 49 of 53 clearly different pairs of molecules' rates rightly, but its differences are about as far off as the measured ones are large. Against 19 etch rates of Si, Ge and their compounds, each taken as one site's barrier, it's 27 kJ/mol (30%) off, and orders only 16 of 21 clear pairs rightly, so it doesn't predict selectivities. Its 22 activation energies are 30 kJ/mol (51%) too low on average. No molecule tested an oxidation, fluoride's attack on Si, or any bond of Si or Ge but Si–O, and nothing tested HfO₂, ZrO₂, a low-k film or any III–V compound but AlN. For bonds of Ge, ωB97M-V rightly makes SiGe slower than Si in TMAH, but with a barrier 40 kJ/mol (46%) too high. That of Ge in H₂O₂ is 57 (83%) too high, which wrongly makes it slower than Si there, though it really etches far faster. In our oxidations by peroxides, ωB97M-V is on average 14 kJ/mol (about 12% of the barrier) above CCSD(T) at 100 highest saddles whose O–O is over 1.7 Å, by up to 49, but on average level with it at 292 shorter ones. So a barrier with a long O–O is probably too high, and its choice between two mechanisms with unlike O–O lengths is unreliable. The products' complex is the lowest oxidised form that was found, which may lie further steps beyond the last saddle. In our own tests, three new searches in place of the one, with an earlier and less thorough way of following them up, moved 102 barriers by 4 kJ/mol (6%) on average, 13 of them by over 10, and by at most 26. Converging and vibrating the structures again in a triple-zeta basis on every atom moved 21 smaller cases' barriers by 1.2 kJ/mol (1.4%) on average, and by at most 4. The forces leave out the grid's response. Adding it, on a finer grid, moved 34 structures' free energies by 0.3 kJ/mol on average (0.4% of a typical barrier), and by at most 3.", "separate_reactants": {"about": "The zero of every level is the cluster alone at 1 mol/L, and the etchant together with its waters at 1 mol/L, each in the continuum. The etchant's waters are arranged as in a further search, for forms with fewer hydrogen bonds, whose softer vibrations lower the free energy. ", "cluster": {"centre": "Ge2", "centre's_charge": 0.77, "centre's_neighbours": [{"atoms": "Ge2–H4", "group": "H, which leaves", "length_ang": 1.54, "bond_order": 0.94, "charge": -0.1}, {"atoms": "Ge2–F1", "group": "F", "length_ang": 1.819, "bond_order": 0.58, "charge": -0.62, "hydrogen_bonds_accepted": 0, "angle_from_the_leaving_atom": 103}, {"atoms": "Ge2–Ge3", "group": "GeH₃", "length_ang": 2.436, "bond_order": 0.97, "charge": 0.28, "angle_from_the_leaving_atom": 116}, {"atoms": "Ge2–H5", "group": "H", "length_ang": 1.54, "bond_order": 0.94, "charge": -0.1, "angle_from_the_leaving_atom": 111}], "highest_filled_eV": -9.987, "lowest_empty_eV": 1.102}, "etchant_with_its_waters": {"molecules": "HO₂⁻ + 3 H₂O", "highest_filled_eV": -8.871, "imaginary_modes_counted_as_real_per_cm": ["54i"]}}, "mechanism": "oxidation in several steps", "lowest_path_found": [{"point": "the reactants' complex", "molecules": "Ge₂H₅F + HO₂⁻ + 3 H₂O", "free_energy_at_25_C_kJ_per_mol": {"ωB97M-V": 36.0, "PBE0-D3(BJ)": 36.7, "r²SCAN-D4": 34.0, "LC-ωPBE-D3(BJ)": 38.9, "ωB97M-V in C-PCM": 45.1}, "energy_without_thermal_terms_by_ωB97M-V_kJ_per_mol": -25.3, "centre": "Ge2", "centre's_charge": 0.74, "centre's_neighbours": [{"atoms": "Ge2–H4", "group": "H, which leaves", "length_ang": 1.538, "bond_order": 0.94, "charge": -0.09}, {"atoms": "Ge2–F1", "group": "F", "length_ang": 1.835, "bond_order": 0.56, "charge": -0.58, "hydrogen_bonds_accepted": 1, "angle_from_the_leaving_atom": 102}, {"atoms": "Ge2–Ge3", "group": "GeH₃", "length_ang": 2.437, "bond_order": 0.97, "charge": 0.28, "angle_from_the_leaving_atom": 117}, {"atoms": "Ge2–H10", "group": "H", "length_ang": 1.538, "bond_order": 0.95, "charge": -0.08, "angle_from_the_leaving_atom": 112}]}, {"point": "saddle 1", "what": "Between the two ends of its descents, Ge2–O5 forms, H14 moves from O5 to O7 and H16 moves from O7 to O9.", "unstable_mode_per_cm": "738i", "that_mode_mostly_changes": ["O9–H16", "O7–H16"], "free_energy_at_25_C_kJ_per_mol": {"ωB97M-V": 45.2, "PBE0-D3(BJ)": 39.5, "r²SCAN-D4": 32.4, "LC-ωPBE-D3(BJ)": 45.2, "ωB97M-V in C-PCM": 38.0}, "energy_without_thermal_terms_by_ωB97M-V_kJ_per_mol": -19.0, "centre": "Ge2", "centre's_charge": 0.73, "centre's_neighbours": [{"atoms": "Ge2–H4", "group": "H, which leaves", "length_ang": 1.535, "bond_order": 0.94, "charge": -0.1}, {"atoms": "Ge2–F1", "group": "F", "length_ang": 1.87, "bond_order": 0.5, "charge": -0.66, "hydrogen_bonds_accepted": 0, "angle_from_the_leaving_atom": 98}, {"atoms": "Ge2–Ge3", "group": "GeH₃", "length_ang": 2.434, "bond_order": 0.97, "charge": 0.26, "angle_from_the_leaving_atom": 119}, {"atoms": "Ge2–O5", "group": "OH(O)", "length_ang": 2.486, "bond_order": 0.17, "charge": -0.43, "hydrogen_bonds_accepted": 0, "angle_from_the_leaving_atom": 80}, {"atoms": "Ge2–H10", "group": "H", "length_ang": 1.533, "bond_order": 0.94, "charge": -0.1, "angle_from_the_leaving_atom": 115}], "other_changing_bonds": [{"atoms": "O5–H14", "length_ang": 1.044, "bond_order": 0.63}, {"atoms": "O7–H14", "length_ang": 1.495, "bond_order": 0.22}, {"atoms": "O7–H16", "length_ang": 1.167, "bond_order": 0.48}, {"atoms": "O9–H16", "length_ang": 1.267, "bond_order": 0.39}]}, {"point": "intermediate 1", "what": "an adduct", "molecules": "Ge₂H₆O₂F⁻ + 3 H₂O", "free_energy_at_25_C_kJ_per_mol": {"ωB97M-V": 0.1, "PBE0-D3(BJ)": 5.1, "r²SCAN-D4": -1.3, "LC-ωPBE-D3(BJ)": 5.3, "ωB97M-V in C-PCM": -7.2}, "energy_without_thermal_terms_by_ωB97M-V_kJ_per_mol": -75.8, "centre": "Ge2", "centre's_charge": 0.71, "centre's_neighbours": [{"atoms": "Ge2–H4", "group": "H, which leaves", "length_ang": 1.539, "bond_order": 0.93, "charge": -0.11}, {"atoms": "Ge2–F1", "group": "F", "length_ang": 2.05, "bond_order": 0.32, "charge": -0.68, "hydrogen_bonds_accepted": 1, "angle_from_the_leaving_atom": 90}, {"atoms": "Ge2–Ge3", "group": "GeH₃", "length_ang": 2.437, "bond_order": 0.96, "charge": 0.23, "angle_from_the_leaving_atom": 119}, {"atoms": "Ge2–O5", "group": "O(O)", "length_ang": 2.022, "bond_order": 0.45, "charge": -0.54, "hydrogen_bonds_accepted": 1, "angle_from_the_leaving_atom": 94}, {"atoms": "Ge2–H10", "group": "H", "length_ang": 1.539, "bond_order": 0.92, "charge": -0.12, "angle_from_the_leaving_atom": 118}]}, {"point": "saddle 2", "what": "Between the two ends of its descents, H4–O6 forms, Ge2–H4 breaks and O5–O6 breaks.", "unstable_mode_per_cm": "823i", "that_mode_mostly_changes": ["H4–O6"], "free_energy_at_25_C_kJ_per_mol": {"ωB97M-V": 121.6, "PBE0-D3(BJ)": 105.4, "r²SCAN-D4": 66.6, "LC-ωPBE-D3(BJ)": 150.3, "ωB97M-V in C-PCM": 112.5}, "energy_without_thermal_terms_by_ωB97M-V_kJ_per_mol": 51.6, "centre": "Ge2", "centre's_charge": 0.87, "centre's_neighbours": [{"atoms": "Ge2–H4", "group": "H, which leaves", "length_ang": 1.701, "bond_order": 0.54, "charge": -0.09}, {"atoms": "Ge2–F1", "group": "F", "length_ang": 1.903, "bond_order": 0.44, "charge": -0.63, "hydrogen_bonds_accepted": 1, "angle_from_the_leaving_atom": 148}, {"atoms": "Ge2–Ge3", "group": "GeH₃", "length_ang": 2.443, "bond_order": 0.93, "charge": 0.24, "angle_from_the_leaving_atom": 100}, {"atoms": "Ge2–O6", "group": "O(O)", "length_ang": 1.877, "bond_order": 0.62, "charge": -0.55, "hydrogen_bonds_accepted": 1, "angle_from_the_leaving_atom": 55}, {"atoms": "Ge2–H10", "group": "H", "length_ang": 1.545, "bond_order": 0.9, "charge": -0.11, "angle_from_the_leaving_atom": 101}], "other_changing_bonds": [{"atoms": "H4–O6", "length_ang": 1.654, "bond_order": 0.26}, {"atoms": "O5–O6", "length_ang": 1.76, "bond_order": 0.65}]}, {"point": "the products' complex", "molecules": "Ge₂H₆O₂F⁻ + 3 H₂O", "free_energy_at_25_C_kJ_per_mol": {"ωB97M-V": -374.6, "PBE0-D3(BJ)": -365.2, "r²SCAN-D4": -371.7, "LC-ωPBE-D3(BJ)": -371.4, "ωB97M-V in C-PCM": -375.3}, "energy_without_thermal_terms_by_ωB97M-V_kJ_per_mol": -455.4, "centre": "Ge2", "centre's_charge": 1.06, "centre's_neighbours": [{"atoms": "Ge2–H4", "group": "H(O), which leaves", "length_ang": 2.329, "bond_order": 0, "charge": 0.39}, {"atoms": "Ge2–F1", "group": "F", "length_ang": 2.106, "bond_order": 0.29, "charge": -0.69, "hydrogen_bonds_accepted": 1}, {"atoms": "Ge2–Ge3", "group": "GeH₃", "length_ang": 2.432, "bond_order": 0.93, "charge": 0.23}, {"atoms": "Ge2–O6", "group": "OH", "length_ang": 1.849, "bond_order": 0.67, "charge": -0.85, "hydrogen_bonds_accepted": 1}, {"atoms": "Ge2–O9", "group": "OH", "length_ang": 1.912, "bond_order": 0.58, "charge": -0.9, "hydrogen_bonds_accepted": 1}, {"atoms": "Ge2–H10", "group": "H", "length_ang": 1.54, "bond_order": 0.9, "charge": -0.12}], "imaginary_modes_counted_as_real_per_cm": ["21i"]}], "barrier": {"at_25_C_kJ_per_mol": {"ωB97M-V": 121.6, "PBE0-D3(BJ)": 105.4, "r²SCAN-D4": 67.9, "LC-ωPBE-D3(BJ)": 150.3, "ωB97M-V in C-PCM": 119.8}, "range_over_the_methods_kJ_per_mol": 82.4, "that_range_as_percent_of_ωB97M-V's_barrier": 68, "by_ωB97M-V_it_runs": "from the separate reactants to saddle 2", "its_parts_by_ωB97M-V_kJ_per_mol": {"energy_in_a_vacuum": -5.1, "the_continuum": 56.6, "zero_point_energy": 8.0, "thermal_enthalpy": -4.0, "minus_T_times_entropy": 66.1}, "the_same_rise_by_the_structures'_B3LYP-D4_kJ_per_mol": 109.2}, "rates": [{"celsius": 25, "barrier_by_ωB97M-V_kJ_per_mol": 121.6, "log10_of_the_rate_per_second_with_1_mol_per_L_of_etchant": {"ωB97M-V": -8.5, "PBE0-D3(BJ)": -5.7, "r²SCAN-D4": 0.9, "LC-ωPBE-D3(BJ)": -13.5, "ωB97M-V in C-PCM": -8.2}, "log10_of_the_dilute_rate_constant_from_the_separate_reactants_by_ωB97M-V_L_per_mol_s": -8.5}, {"celsius": 80, "barrier_by_ωB97M-V_kJ_per_mol": 133.2, "log10_of_the_rate_per_second_with_1_mol_per_L_of_etchant": {"ωB97M-V": -6.8, "PBE0-D3(BJ)": -4.4, "r²SCAN-D4": 1.3, "LC-ωPBE-D3(BJ)": -11.1, "ωB97M-V in C-PCM": -5.5}}], "other_minima": [{"point": "intermediate 2", "what": "an adduct", "molecules": "Ge₂H₆OF⁻ + H₂O₂ + 2 H₂O", "free_energy_at_25_C_kJ_per_mol": {"ωB97M-V": 12.8, "PBE0-D3(BJ)": 14.9, "r²SCAN-D4": 10.9, "LC-ωPBE-D3(BJ)": 15.5, "ωB97M-V in C-PCM": 1.3}, "energy_without_thermal_terms_by_ωB97M-V_kJ_per_mol": -65.2, "centre": "Ge2", "centre's_charge": 0.71, "centre's_neighbours": [{"atoms": "Ge2–H4", "group": "H, which leaves", "length_ang": 1.532, "bond_order": 0.94, "charge": -0.11}, {"atoms": "Ge2–F1", "group": "F", "length_ang": 2.181, "bond_order": 0.25, "charge": -0.71, "hydrogen_bonds_accepted": 1, "angle_from_the_leaving_atom": 84}, {"atoms": "Ge2–Ge3", "group": "GeH₃", "length_ang": 2.431, "bond_order": 0.96, "charge": 0.24, "angle_from_the_leaving_atom": 122}, {"atoms": "Ge2–O9", "group": "OH", "length_ang": 1.956, "bond_order": 0.53, "charge": -0.89, "hydrogen_bonds_accepted": 1, "angle_from_the_leaving_atom": 91}, {"atoms": "Ge2–H10", "group": "H", "length_ang": 1.54, "bond_order": 0.93, "charge": -0.11, "angle_from_the_leaving_atom": 117}]}], "net_reaction": {"about": "That bond's reaction with the neutral reagent, between separate molecules in the continuum with no explicit water, each at 1 mol/L but for water, which is pure. The path's own products may differ from these, as by taking up water. Against eight measured equilibria, ωB97M-V's net reactions are 28 kJ/mol (109%) too favourable for the four in which HF replaces a borate's OH, and 6 (47%) off on average for the rest.", "smiles": "OO + [F][GeH2][GeH3] >> O + [OH][GeH]([F])[GeH3]", "free_energy_at_25_C_kJ_per_mol": {"ωB97M-V": -375.8, "PBE0-D3(BJ)": -371.1, "r²SCAN-D4": -373.8, "LC-ωPBE-D3(BJ)": -376.3, "CCSD(T)": -386.0, "ωB97M-V in C-PCM": -368.8}, "energy_without_thermal_terms_by_ωB97M-V_kJ_per_mol": -395.1}, "other_saddles_or_held_points": {"about": "These are the structures' own B3LYP-D4 energies, with no thermal terms, above the reactants' complex. None is on the paths above.", "list": [{"between": ["the reactants' complex", "an adduct"], "is_a_saddle": false, "energy_kJ_per_mol": 3.0, "changing_bonds_ang": ["Ge–O 3.46"]}, {"between": ["the reactants' complex", "intermediate 2"], "is_a_saddle": false, "energy_kJ_per_mol": 5.9, "changing_bonds_ang": ["Ge–O 3.46"]}, {"between": ["the products' complex", "intermediate 2"], "is_a_saddle": true, "energy_kJ_per_mol": 77.1, "changing_bonds_ang": ["Ge–H 1.66", "H–O 1.36", "O–O 1.79"]}, {"between": ["the products' complex", "an adduct"], "is_a_saddle": true, "energy_kJ_per_mol": 87.4, "changing_bonds_ang": ["Ge–H 1.67", "Ge–O 2.72", "Ge–O 3.15", "H–O 1.26", "O–O 1.80"]}]}, "starts_in_the_search": 7766, "series": ["Ge(GeH₃)–H, with H or F on the centre, in which what changes is the number of F groups on the centre", "GeH(GeH₃)F–H with each etchant"], "structures_ang": {"the separate cluster": ["F -2.134 0.991 0.185", "Ge -0.422 1.012 -0.432", "Ge 0.600 -1.042 0.387", "H 0.129 2.326 0.151", "H -0.617 1.112 -1.956", "H 2.052 -1.108 -0.118", "H -0.192 -2.250 -0.141", "H 0.583 -1.040 1.926"], "the reactants' complex": ["F 1.516 1.273 -0.780", "Ge 1.764 -0.308 -1.676", "Ge 2.470 -1.898 0.031", "H 0.378 -0.537 -2.301", "O -1.399 0.704 0.750", "O -0.168 1.021 1.478", "O -1.295 -1.831 0.108", "O -1.229 2.313 -1.345", "O -3.315 1.507 2.347", "H 2.806 0.094 -2.733", "H 4.005 -1.882 0.138", "H 1.845 -1.494 1.375", "H 1.992 -3.302 -0.376", "H 0.484 1.124 0.757", "H -1.316 -0.847 0.348", "H -0.885 -1.860 -0.768", "H -0.279 2.248 -1.526", "H -1.346 1.707 -0.550", "H -3.458 0.787 2.978", "H -2.571 1.181 1.745"], "saddle 1": ["F 1.558 -1.598 3.406", "Ge 0.628 -1.503 1.787", "Ge -0.272 0.749 1.992", "H -0.309 -2.697 2.022", "O -0.516 -1.613 -0.418", "O 0.383 -1.807 -1.528", "O -1.958 0.283 -1.291", "O 1.738 0.480 -1.449", "O -0.330 1.951 -1.986", "H 1.818 -1.772 0.858", "H 0.422 1.702 1.005", "H -1.788 0.758 1.725", "H -0.018 1.246 3.430", "H -1.133 -0.835 -0.742", "H -2.446 0.662 -0.545", "H -1.205 1.105 -1.637", "H 0.960 1.103 -1.677", "H 1.941 0.667 -0.520", "H 0.957 -0.982 -1.494", "H -0.432 2.101 -2.937"], "intermediate 1": ["F -0.753 1.733 -1.880", "Ge 0.765 0.540 -1.192", "Ge 0.352 1.478 1.019", "H 1.745 1.268 -2.130", "O 2.122 -0.840 -0.607", "O 3.296 -0.224 -0.015", "O 0.627 -2.130 1.246", "O -2.088 -1.798 0.482", "O -2.898 0.523 -0.946", "H -0.021 -0.660 -1.750", "H 0.547 3.011 0.992", "H 1.306 0.899 2.089", "H -1.094 1.196 1.470", "H 3.051 -0.130 0.923", "H 1.235 -1.686 0.597", "H 0.741 -1.628 2.067", "H -2.257 -0.969 -0.015", "H -1.129 -1.810 0.691", "H -2.126 1.005 -1.341", "H -3.421 0.223 -1.704"], "saddle 2": ["F 0.380 -0.125 -2.231", "Ge 1.561 -0.621 -0.823", "Ge 2.012 1.649 -0.040", "H 1.807 -1.497 0.613", "O -1.335 -1.925 -0.651", "O 0.280 -1.709 0.013", "O -1.427 1.828 -1.543", "O -2.494 0.226 0.474", "O -0.465 -0.395 2.392", "H 2.548 -1.343 -1.767", "H 3.379 1.667 0.676", "H 2.044 2.654 -1.209", "H 0.926 2.077 0.964", "H -1.545 -2.724 -0.141", "H -1.847 1.356 -0.787", "H -0.766 1.181 -1.864", "H -1.938 0.265 1.277", "H -2.143 -0.596 0.030", "H -0.807 -1.057 3.010", "H -0.172 -0.912 1.605"], "the products' complex": ["F 0.665 -0.630 -2.351", "Ge -0.619 0.624 -1.248", "Ge 1.395 1.411 -0.134", "H -0.927 -1.685 -1.211", "O -1.471 1.058 2.481", "O -1.328 -0.984 -0.672", "O 2.059 -2.342 -0.919", "O -0.379 -1.498 1.845", "O -1.838 1.628 -0.170", "H -1.150 1.066 -2.624", "H 1.113 2.627 0.772", "H 2.460 1.810 -1.175", "H 1.972 0.276 0.735", "H -1.642 1.306 1.538", "H 2.117 -1.920 -0.049", "H 1.543 -1.692 -1.465", "H 0.576 -1.350 1.772", "H -0.717 -1.359 0.924", "H -2.756 1.490 -0.452", "H -1.073 0.165 2.403"], "intermediate 2": ["F -1.733 0.807 1.781", "Ge -1.556 -0.506 0.048", "Ge -0.823 1.530 -1.059", "H -0.640 -1.317 0.971", "O 1.294 -1.704 -1.936", "O 1.829 -2.197 -0.687", "O 2.319 0.099 0.649", "O 0.661 0.758 2.715", "O -1.276 -1.770 -1.418", "H -3.072 -0.726 0.210", "H -0.420 1.275 -2.530", "H -1.966 2.570 -1.061", "H 0.382 2.176 -0.343", "H 1.986 -1.358 -0.170", "H 1.699 0.336 1.388", "H 2.206 0.813 0.002", "H -0.284 0.819 2.382", "H 0.874 1.643 3.045", "H 0.294 -1.740 -1.777", "H -1.776 -1.508 -2.207"]}, "run_times": ["search by a learned potential (OrbMol-v2) plus a model of solvation, 2 runs (12 to 20 atoms): 329 to 984 s each on 16 vCPUs (AMD EPYC).", "convergence of saddles, with the descents to their ends, by B3LYP-D4 in C-PCM water, in PySCF, 6 runs (20 atoms): 398 to 648 s each on 8 vCPUs (AMD EPYC, Intel Xeon).", "relaxation of the lowest candidates by B3LYP-D4 in C-PCM water, in PySCF, 4 runs (20 atoms): 215 to 322 s each on 8 vCPUs (AMD EPYC).", "vibrations by B3LYP-D4 in C-PCM water, in PySCF, 6 runs (20 atoms): 300 to 527 s each on 16 vCPUs (AMD EPYC, Intel Xeon).", "def2-TZVPD single points in PySCF, in four functionals in SMD water, and in ωB97M-V also in C-PCM and a vacuum, 13 runs (3 to 20 atoms): 18 to 568 s each on 4 vCPUs (AMD EPYC, Intel Xeon).", "search by a learned potential (OrbMol-v2) plus a model of solvation, 4 runs (3 to 9 atoms): 10 to 151 s each on 4 vCPUs (AMD EPYC).", "relaxation of the lowest candidates by B3LYP-D4 in C-PCM water, in PySCF, 5 runs (3 to 12 atoms): 17 to 139 s each on 4 vCPUs (AMD EPYC).", "vibrations by B3LYP-D4 in C-PCM water, in PySCF, 5 runs (3 to 12 atoms): 7 to 172 s each on 4 vCPUs (AMD EPYC)."]}